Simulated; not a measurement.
{"formula": "La3NiInS7", "space_group": "P6_3", "property": "surface energy and band edges", "of": {"face": "(1 1 -2 1)", "terminations": ["S (out of NiS2), with S at 0.55 Å and La at 1.10 Å beneath it as cut", "S, with S at 0.61 Å, NiS (out of NiS2) at 0.79 Å and InS2 at 1.17 Å beneath it as cut"]}, "method": {"name": "r²SCAN on a slab", "program": "dft"}, "notes": ["The cut isn't flat, but goes round some atoms.", "The cut breaks 9.1 La–S (2.87 to 3.13 Å), 2.1 Ni–S (2.46 to 2.56 Å) and 0.7 In–S (2.46 Å) bonds per nm², for the two new faces together.", "The slab's two sides differ, so its energy and stress are their means, and any pair of numbers is in the order of the terminations.", "The slab is bare and stoichiometric. A learned potential (PET-OMat) chose its cut.", "The remaining notes are on the crystal's structure and ground state.", "r²SCAN can choose the wrong magnetic order, or give one to a crystal that really has none."], "caution": "Some of these results are doubtful; see the notes after them.", "values": {"mean_surface_energy_J_per_m2": null, "ionisation_energy_eV": null, "electron_affinity_eV": null}, "structure": {"cell": {"a": 10.111, "c": 6.391}, "sites": [["La", "6c", 0.1541, 0.3734, 0], ["Ni", "2a", 0, 0, 0.3247], ["In", "2b", "1/3", "2/3", 0.4296], ["S", "2b", "1/3", "2/3", 0.806], ["S", "6c", 0.0809, 0.5642, 0.2648], ["S", "6c", 0.0939, 0.2203, 0.5874]], "relaxed_in": "r²SCAN", "starting_structure": "a measured one from the Crystallography Open Database", "slab": {"atoms": 120, "thickness_A": 19.8, "surface_cell": {"a": 11.96, "b": 11.96, "gamma": 94.1}}}, "ground_state": {"method": "r²SCAN", "program": "dft", "energy_above_hull_meV_per_atom": 8, "magnetic_order": "antiferromagnetic"}, "notes_on_the_results": {"notes": ["Those differ slightly, which adds to the error of any difference between the runs, and can by itself fail a check.", "As cut, the slab has an electric field inside, from a polar cut or from charge that passes between its sides, and it wasn't relaxed. Another termination of this face needn't have one. Such a field tilts a slab's levels, and makes its energy depend on its thickness. So its figures are unreliable, and none is given as a value.", "The remaining notes are on the crystal's structure and ground state.", "Without a U, the gap in r²SCAN of a compound with moments on an open d shell can be several times too narrow."], "on_the_method": {"known_error": "None applies, since it gives no value."}}, "run_times": {"this_property": ["The learned potential PET-OMat, first guess at the structure, which DFT may not use (24 atoms): 8 s on 4 vCPUs (AMD EPYC).", "The learned potential PET-OMat, screening and relaxations of candidate slabs, 4 runs (at most 96 atoms): from 90 s (1 face) to 8.1 min (13 faces) on 16 vCPUs (AMD EPYC), summing to 16 min.", "r²SCAN relaxation in a fixed cell, 5 runs (spin-polarised, cell with vacuum): from 83 s (48 atoms, 6 k-points, 5 steps) to 2.9 min (72 atoms, 16 k-points, 5 steps) on 16 vCPUs (AMD EPYC), summing to 11 min.", "r²SCAN single point, 19 runs (spin-polarised): from 25 s (24 atoms, 28 k-points) to 16 min (72 atoms, 30 k-points, cell with vacuum) on 16 vCPUs (AMD EPYC), summing to 64 min.", "r²SCAN single point, 3 runs (24 atoms, spin-polarised): from 31 s (16 k-points) to 72 s (24 k-points) on 4 vCPUs (AMD EPYC), summing to 2.7 min.", "r²SCAN single point with band energies, 3 runs (72 atoms, spin-polarised, cell with vacuum): from 3.4 min (8 k-points, bands at 17 k-points) to 4.0 min (36 k-points, bands at 6 k-points) on 16 vCPUs (AMD EPYC), summing to 11 min.", "r²SCAN single point with band energies (24 atoms, 16 k-points, bands at 1 k-point, spin-polarised): 41 s on 4 vCPUs (AMD EPYC).", "HSE06 single point with band energies (24 atoms, 16 k-points, bands at 2 k-points, spin-polarised): 2.3 min on 16 vCPUs (AMD EPYC).", "HSE06 single point, 3 runs (48 atoms, 4 k-points, spin-polarised, cell with vacuum): 3.0 to 12 min each on 16 vCPUs (AMD EPYC), summing to 19 min.", "r²SCAN single point, 2 runs (72 atoms, spin-polarised, cell with vacuum): 3.9 min (4 k-points) and 23 min (36 k-points) on 16 vCPUs (AMD EPYC).", "r²SCAN relaxation in a fixed cell, 2 runs (spin-polarised, cell with vacuum, 7 steps): 7.6 min (48 atoms, 4 k-points) and 37 min (72 atoms, 9 k-points) on 16 vCPUs.", "Together these used 52 vCPU-hours.", "These runs were for 7 cuts of its faces together."]}}